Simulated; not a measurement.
{"formula": "Na2MoO3(SeO3)", "space_group": "P2_13", "property": "electronic permittivity and Born charges", "method": {"name": "HSE06 perturbation theory, with the ions held, on the structure from r²SCAN", "program": "dft", "known_error": "In our tests of HSE06 on 19 crystals without moments, the electronic permittivity was typically 2% from the measured one, and at worst 35% too low."}, "notes": ["The indices and the reflectance, at normal incidence, hold well below the gap and above the vibrations, and the polarisability is by Clausius and Mossotti's relation.", "Tensors have x along a and y in the plane of a and b, and a Born tensor is that of the atom at its site's listed position, with a row for each direction of the field. An element's sites are numbered in the structure's order.", "The structure's stability wasn't tested in HSE06.", "The remaining notes are on the crystal's structure and ground state.", "In a wide-gap oxide of Ti, V, Nb, Ta, Mo or W, the gap in r²SCAN is typically 0 to 15% below the measured edge of absorption, by our tests."], "values": {"electronic_permittivity": 2.99, "refractive_index": 1.73, "principal_refractive_indices": [1.728, 1.728, 1.728], "birefringence": 0.0, "reflectance_below_the_gap": 0.071, "electronic_polarisability_Å3_per_formula_unit": 13.8, "electronic_permittivity_tensor": [[2.99, 0, 0], [0, 2.99, 0], [0, 0, 2.99]], "born_charges_e": [{"site": "Na1", "mean": 1.19, "tensor": [[1.19, -0.09, -0.03], [-0.03, 1.19, -0.09], [-0.09, -0.03, 1.19]]}, {"site": "Na2", "mean": 1.26, "tensor": [[1.26, -0.01, 0.09], [0.09, 1.26, -0.01], [-0.01, 0.09, 1.26]]}, {"site": "Mo", "mean": 4.82, "tensor": [[4.82, -0.95, -0.59], [-0.59, 4.82, -0.95], [-0.95, -0.59, 4.82]]}, {"site": "Se", "mean": 2.69, "tensor": [[2.69, -0.78, -0.97], [-0.97, 2.69, -0.78], [-0.78, -0.97, 2.69]]}, {"site": "O1", "mean": -1.71, "tensor": [[-1.81, 0.75, 0.49], [1.14, -2.27, -0.8], [0.21, -0.43, -1.04]]}, {"site": "O2", "mean": -1.61, "tensor": [[-0.99, -0.03, -0.09], [-0.01, -1.16, -0.83], [-0.12, -0.76, -2.69]]}]}, "structure": {"cell": {"a": 8.339}, "sites": [["Na", "4a", 0.2523, 0.2523, 0.2523], ["Na", "4a", 0.467, 0.467, 0.467], ["Mo", "4a", 0.008, 0.008, 0.008], ["Se", "4a", 0.6732, 0.6732, 0.6732], ["O", "12b", 0.0046, 0.2558, 0.0999], ["O", "12b", 0.0136, 0.5778, 0.6893]], "relaxed_in": "r²SCAN", "starting_structure": "a measured one from the Crystallography Open Database"}, "ground_state": {"method": "r²SCAN", "program": "dft", "energy_above_hull_meV_per_atom": 0, "magnetic_order": "none"}, "run_times": {"this_property": ["HSE06 single point (40 atoms, 4 k-points): 11 s on 16 vCPUs (AMD EPYC).", "HSE06 DFPT permittivity and Born charges with their ground state (40 atoms, 4 k-points, further k-points of its own for the field's response): 2.0 min on 16 vCPUs (Intel Xeon).", "Together these used 35 vCPU-minutes."]}}